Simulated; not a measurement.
{"title": "Infrared bands before and after a step. SiH₃Cl(g) → SiH₂Cl* + H*, at the two atoms of one dimer (bare Si and bare Ge) on Si(001)-2×1", "sort": "dissociative adsorption", "process": "epitaxy on Si from the vapour, or its doping, pretreatment or contamination", "equation": "SiH₃Cl(g) → SiH₂Cl* + H*", "surface": "Si(001)-2×1: rows of dimers, eight to a cell. It is clean. The site is the two atoms of one dimer (Si and Ge), which are bare. In the equation, * marks a group on the surface.", "molecules": ["chlorosilane"], "series": [{"series": "dissociative adsorption, as the reaction changes (crystal: Si; face: (001)-2×1; cover of the other sites: none; at the two atoms of one dimer (bare Si and bare Ge))", "what_changes": "the reaction", "here": "SiH₃Cl(g) → SiH₂Cl* + H*"}, {"series": "dissociative adsorption, as the site's atoms change (reaction: SiH₃Cl(g) → SiH₂Cl* + H*; crystal: Si; face: (001)-2×1; cover of the other sites: none; site: the two atoms of one dimer)", "what_changes": "the site's atoms", "here": "at the two atoms of one dimer (bare Si and bare Ge)"}, {"series": "dissociative adsorption, as the cover of the other sites changes (reaction: SiH₃Cl(g) → SiH₂Cl* + H*; crystal: Si; face: (001)-2×1; at the two atoms of one dimer (bare Si and bare Ge))", "what_changes": "the cover of the other sites", "here": "none"}, {"series": "dissociative adsorption, as the site changes (reaction: SiH₃Cl(g) → SiH₂Cl* + H*; crystal: Si; face: (001)-2×1; cover of the other sites: none; site's atoms: Si and Ge)", "what_changes": "the site", "here": "at the two atoms of one dimer (bare Si and bare Ge)"}], "method": {"structures": "The slab has 7 atomic layers, and was built at the bulk's r²SCAN+rVV10 lattice constants. Its lowest two layers are held, as is the underside's ending of H. The top's reconstruction and cover were chosen, and weren't tested against others. A learned potential (or in a few steps a rule) proposed the step's product, and r²SCAN+rVV10 in our DFT code relaxed it and the surface before the step. Lower forms may exist. The periodic cell is 15.37 by 15.37 Å at 90°, with about 10 Å of vacuum along z. For this record each method relaxed all but the 64 held atoms again, in that same cell, by our quasi-Newton optimiser on VASP's forces, to 0.015 eV/Å unless a doubt says otherwise.", "dft": "Plane-wave PAW DFT in VASP 6.6.1, with a cutoff of 520 eV, the single k-point (0.25, 0.25), Gaussian smearing of 0.02 eV, a dipole correction, and no spin unless a note says so. A value is r²SCAN+rVV10's unless it names another method.", "vibrations": "Each method's force constants are from central differences of its forces, at ±0.03 Å, or ±0.015 Å for an H on C, N, O, F or another H. Only the atoms whose positions are listed move: the added and the reacting groups, some other groups whose bond to H the step stretches, shortens or turns, and some of the atoms that hold them. The others are held in place, and atoms that a translation of the slab relates share their constants.", "bands": "A band gathers nearby modes with one assignment, and gives their summed intensity and their mean wavenumber, weighted by the intensities of r²SCAN+rVV10's modes. Another method's modes, and those with every moving H replaced by D, are matched by overlap, and left out where that is poor. Modes under 300 cm⁻¹ aren't given, nor the slab's own, nor most that are dark because like groups move out of phase. A band's coupling is the kinetic energy that the held neighbours would have as free masses, as a share of its own. It's stated from 4%, where the band is less sure, and the band is left out from 8%, or from 30% for a ligand's own motion. Some that are given still lie among the slab's own phonons, and would mix with them.", "assignments": "Our code makes the assignments, by each bond's share of the potential energy and the bends' kinetic energies. Shares are rough for bends, and for bonds in a ring or a bridge, so a name with a share under half is unsure too. “On” lists a group's bonded neighbours, and a dash says nothing of a bond's order. A force constant is the Cartesian one between the bond's two atoms, along the bond, and not a valence one.", "intensities": "An intensity is the usual double-harmonic one, per mole of cells, for only the named directions of the field. The normal one is from the slope of the whole cell's dipole, so it includes the slab's screening, and is that for a field in the vacuum. That slope is found from the forces in fields of ±0.1 V/Å. The in-plane one sums both directions, from PBEsol's Born charges by perturbation theory, with no dipole correction. These are rough on so few k-points, and what their sum misses zero by is taken off the slab's own heavy atoms.", "anharmonicity": "“With anharmonicity” is an estimate for stretches of H, which takes each bond as a Morse oscillator whose exponent is from DFT's forces at ±0.06 Å, with one exponent for all of a carbon's H. It's rough for hydrogen-bonded groups."}, "known_errors": ["Against 31 measured bands of groups on semiconductors, r²SCAN+rVV10's wavenumbers (with anharmonicity for stretches of H, and otherwise harmonic) are a median 0.6% off, or 12 cm⁻¹, with 12 too high. 30 are within 6%, and the worst is 7% off. Of 23 differences of 20 cm⁻¹ or more between like bands, 23 have the right sign, and their median error is 30%. That passed our marks, which were a median of 2.5%, nine in ten within 6%, four signs in five, and differences to 50%.", "Intensities weren't checked on surfaces. In 21 measured bands of 8 small gases, r²SCAN+rVV10's are a median 18% off, and lie between 0.7 and 1.6 times the measured ones, which are themselves unsure by 10 to 20%.", "On 10 structures, letting one more shell of atoms move moved the bands above 1200 cm⁻¹ by a median of under 0.1% (at most 0.9%), and moved or split the lower ones by a median 0.7% (at most 7.4%). The former's intensities of over 10 km/mol changed by a median of under 1% (at most 87%).", "On 10 structures, a cutoff of 800 eV with finer grids (or on a metal a finer k-mesh and semicore shells) moved the bands above 1200 cm⁻¹ by a median 0.4% (at most 0.9%), and moved or split the lower ones by a median 0.2% (at most 2.1%). The former's intensities of over 10 km/mol changed by a median 3% (at most 25%).", "Wavenumbers are unscaled, and are for this one structure at rest, with its periodic images moving in phase. Overtones, Fermi resonances, line widths, temperature, other conformers and sites, and coupling to groups that are held are all left out."], "after_the_step": {"moving_atoms": "GeSi₂H₃Cl", "modes_given": "11 of 21", "bands": [{"assignment": "Si–H stretch of SiH₂ on Cl and Ge", "at": "Si145", "modes": 2, "harmonic_per_cm": {"r²SCAN+rVV10": 2206, "rev-vdW-DF2": 2129, "PBEsol": 2147}, "range_per_cm": [2197, 2231], "by_field_per_cm": {"normal": 2227, "in_plane": 2202}, "with_anharmonicity_per_cm": 2126, "harmonic_with_D_per_cm": 1584, "normal_intensity_km_per_mol": {"r²SCAN+rVV10": 27, "rev-vdW-DF2": 28, "PBEsol": 23}, "in_plane_intensity_km_per_mol": {"PBEsol": 160}, "bond_Å": {"r²SCAN+rVV10": 1.482, "rev-vdW-DF2": 1.495, "PBEsol": 1.496}, "force_constant_eV_per_Å2": 17.0}, {"assignment": "Si–H stretch of SiH on Ge and two Si", "at": "Si11", "modes": 1, "harmonic_per_cm": {"r²SCAN+rVV10": 2163, "rev-vdW-DF2": 2080, "PBEsol": 2094}, "with_anharmonicity_per_cm": 2082, "harmonic_with_D_per_cm": 1556, "normal_intensity_km_per_mol": {"r²SCAN+rVV10": 9.3, "rev-vdW-DF2": 9.6, "PBEsol": 7.6}, "in_plane_intensity_km_per_mol": {"PBEsol": 10}, "bond_Å": {"r²SCAN+rVV10": 1.492, "rev-vdW-DF2": 1.506, "PBEsol": 1.507}, "force_constant_eV_per_Å2": 16.2}, {"assignment": "scissor of SiH₂ on Cl and Ge", "at": "Si145", "modes": 1, "harmonic_per_cm": {"r²SCAN+rVV10": 927, "rev-vdW-DF2": 894, "PBEsol": 878}, "harmonic_with_D_per_cm": 671, "normal_intensity_km_per_mol": {"r²SCAN+rVV10": 25, "rev-vdW-DF2": 27, "PBEsol": 27}, "in_plane_intensity_km_per_mol": {"PBEsol": 120}}, {"assignment": "wag of SiH₂ on Cl and Ge", "at": "Si145", "modes": 1, "harmonic_per_cm": {"r²SCAN+rVV10": 784, "rev-vdW-DF2": 751, "PBEsol": 736}, "harmonic_with_D_per_cm": 586, "normal_intensity_km_per_mol": {"r²SCAN+rVV10": 62, "rev-vdW-DF2": 52, "PBEsol": 52}, "in_plane_intensity_km_per_mol": {"PBEsol": 150}}, {"assignment": "twist of SiH₂ on Cl and Ge", "at": "Si145", "modes": 1, "harmonic_per_cm": {"r²SCAN+rVV10": 678, "rev-vdW-DF2": 648, "PBEsol": 639}, "harmonic_with_D_per_cm": 488, "normal_intensity_km_per_mol": {"r²SCAN+rVV10": 1.4, "rev-vdW-DF2": 1.1, "PBEsol": 0.7}, "in_plane_intensity_km_per_mol": {"PBEsol": 15}}, {"assignment": "bend of SiH on Ge and two Si", "at": "Si11", "modes": 2, "harmonic_per_cm": {"r²SCAN+rVV10": 617, "rev-vdW-DF2": 591, "PBEsol": 579}, "range_per_cm": [603, 622], "harmonic_with_D_per_cm": 459, "normal_intensity_km_per_mol": {"r²SCAN+rVV10": 0.4, "rev-vdW-DF2": 0.3, "PBEsol": 0.2}, "in_plane_intensity_km_per_mol": {"PBEsol": 550}}, {"assignment": "Si–Cl stretch of Cl on Si", "at": "Cl146", "modes": 1, "harmonic_per_cm": {"r²SCAN+rVV10": 522, "rev-vdW-DF2": 495, "PBEsol": 510}, "harmonic_with_D_per_cm": 512, "normal_intensity_km_per_mol": {"r²SCAN+rVV10": 6.4, "rev-vdW-DF2": 5.3, "PBEsol": 5.0}, "in_plane_intensity_km_per_mol": {"PBEsol": 80}, "bond_Å": {"r²SCAN+rVV10": 2.068, "rev-vdW-DF2": 2.09, "PBEsol": 2.076}, "force_constant_eV_per_Å2": 13.8}, {"assignment": "rock of SiH₂ on Cl and Ge", "at": "Si145", "share_percent": 80, "modes": 1, "harmonic_per_cm": {"r²SCAN+rVV10": 475, "rev-vdW-DF2": 451, "PBEsol": 444}, "harmonic_with_D_per_cm": 368, "normal_intensity_km_per_mol": {"r²SCAN+rVV10": 1.7, "rev-vdW-DF2": 1.6, "PBEsol": 1.1}, "in_plane_intensity_km_per_mol": {"PBEsol": 3.6}}, {"assignment": "Ge–Si stretch of SiH₂ on Cl and Ge", "at": "Si145", "share_percent": 68, "mixed_with": "motion of the slab's own bonds (25%)", "modes": 1, "harmonic_per_cm": {"r²SCAN+rVV10": 357, "rev-vdW-DF2": 343, "PBEsol": 348}, "harmonic_with_D_per_cm": 341, "normal_intensity_km_per_mol": {"r²SCAN+rVV10": 0.3, "rev-vdW-DF2": 0.1, "PBEsol": 0.2}, "in_plane_intensity_km_per_mol": {"PBEsol": 0.1}, "bond_Å": {"r²SCAN+rVV10": 2.373, "rev-vdW-DF2": 2.386, "PBEsol": 2.374}, "force_constant_eV_per_Å2": 8.6}], "agreement": "rev-vdW-DF2's wavenumbers lie a mean 4.2% below r²SCAN+rVV10's, and it agrees on the order of 11 of 11 pairs of bands 20 to 200 cm⁻¹ apart. PBEsol's wavenumbers lie a mean 4.5% below r²SCAN+rVV10's, and it agrees on the order of 11 of 11 pairs of bands 20 to 200 cm⁻¹ apart.", "positions_Å": "Si11 8.31 7.68 13.72; Ge12 10.76 7.67 13.77; Si145 11.92 7.39 15.81; Cl146 11.94 5.37 16.25; H147 7.82 7.67 15.13; H148 11.31 8.09 16.97; H149 13.33 7.82 15.65"}, "difference_spectrum": {"about": "r²SCAN+rVV10's harmonic spectrum of the moving groups alone, after the step less before, for a field along the normal, with Gaussian lines 20 cm⁻¹ wide at half height. These are its largest peaks above 990 cm⁻¹ that come from the bands given, each as the km/mol of one line of the same height. A band that only shifts makes a loss beside a gain, though one of the two can be too low or too weak to be listed. Gases aren't included. Nor are any groups that were held, whose intensities can change by as much or more, as an adsorbate screens or turns them.", "peaks": [{"per_cm": 2231, "gain": 24, "mostly": "Si–H stretch of SiH₂ on Cl and Ge"}, {"per_cm": 2197, "gain": 3.0, "mostly": "Si–H stretch of SiH₂ on Cl and Ge"}, {"per_cm": 2163, "gain": 9.3, "mostly": "Si–H stretch of SiH on Ge and two Si"}]}, "notes": ["No bands were calculated before the step, where the reacting site has only bare atoms."], "run_times": ["r²SCAN+rVV10 relaxation in VASP, after a rough warm-up in PBEsol (149 atoms): 1,387 s on 32 vCPUs (Intel Xeon).", "r²SCAN+rVV10 force constants and dipole derivatives by finite differences in VASP, after a rough warm-up in PBEsol, 2 runs (149 atoms): 8,818 to 8,950 s each on 32 vCPUs (Intel Xeon).", "r²SCAN+rVV10 forces in two fields along the normal in VASP, after a rough warm-up in PBEsol (149 atoms): 1,241 s on 32 vCPUs (AMD EPYC).", "rev-vdW-DF2 relaxation in VASP, after a rough warm-up in PBEsol (149 atoms): 1,722 s on 16 vCPUs (AMD EPYC).", "rev-vdW-DF2 force constants and dipole derivatives by finite differences in VASP, after a rough warm-up in PBEsol (149 atoms): 18,081 s on 16 vCPUs (AMD EPYC).", "rev-vdW-DF2 forces in two fields along the normal in VASP, after a rough warm-up in PBEsol (149 atoms): 1,221 s on 16 vCPUs (AMD EPYC).", "PBEsol relaxation in VASP, after a rough warm-up in PBEsol (149 atoms): 4,526 s on 16 vCPUs (Intel Xeon).", "PBEsol force constants and dipole derivatives by finite differences in VASP, after a rough warm-up in PBEsol (149 atoms): 7,328 s on 16 vCPUs (AMD EPYC).", "PBEsol Born charges by perturbation theory in VASP, after a rough warm-up in PBEsol (149 atoms): 2,511 s on 16 vCPUs (Intel Xeon).", "PBEsol forces in two fields along the normal in VASP, after a rough warm-up in PBEsol (149 atoms): 1,092 s on 16 vCPUs (AMD EPYC)."]}